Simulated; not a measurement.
{"property": "migration barrier of a dopant or an impurity", "host": "ZnSe", "host_structure": "zinc-blende", "guest": "Cl", "defect": "interstitial Cl", "charge": -1, "unpaired_electrons": 0, "choice_of_charge": "A rough first look in r²SCAN tried the charges +1 and −1. This one was taken as the lowest of those over part of the gap. It needn't be the stable one at a given Fermi level.", "definition": "The highest point of the lowest path that was found on which the guest can travel without end in at least one direction, counted from the defect's lowest form (a form is a relaxed local minimum), at a fixed charge and spin. As for diffusion in equilibrium, the path needn't pass through that form, though a guest that starts there has to get out of it first. The guest may take a host atom's site while that atom stays beside it (within 3.3 Å for the lowest form, unless the path has a lower one, and about 4.7 Å on the way, or 0.3 Å more in the larger cell). It leaves out the energy to form the defect, and any trapping at others.", "method": "Plane-wave PAW DFT in our DFT code, on the host's r²SCAN lattice, with the supercell fixed and all atoms free. Forms were relaxed from many starts and joined by climbing-image elastic bands, in r²SCAN at 420 eV, in 64 sites with 2×2×2 k-points. The search then went on from its low forms and hops in 128 sites with one mean-value k-point. In all it took 61 relaxations and 23 bands in r²SCAN. r²SCAN's barrier is from single points on the deciding structures, at 520 eV with 2×2×2 k-points. HSE06's adds to each of those the change from r²SCAN to HSE06 in the 64-site cell, where both relaxed the forms and the bands. HSE06 had no search of its own. The barrier has no spin polarisation. Single points at 420 eV, with the searches' k-points, then tested the lowest form and the highest saddle against r²SCAN's triplet and, if that lay under 2.5 eV above, against a start with opposite spins. Warnings about magnetism can come from those. A charged cell has a uniform background, and no correction, which would nearly cancel in a barrier. There is no zero-point, thermal, spin–orbit or added dispersion term.", "known_errors": "Against measured barriers of interstitials, r²SCAN missed 13 in covalent semiconductors, mostly silicon, by 0.11 eV on average (at worst 0.75 too low); 5 of H, Li and He in TiO₂, SnO₂ and In₂O₃ by 0.42 eV on average (at worst 1.15 too low); and 10 loosely measured ones, most in nitrides, by 0.43 eV on average (at worst 1.15 too low). HSE06 did about as well. None was of a halogen or in HfO₂, ZrO₂ or Al₂O₃, and a measured barrier can include trapping or be along a harder direction. The search can miss a lower form or path. A second one, with other random starts and twice the effort, moved 3 of 97 barriers by over 0.1 eV. VASP, on the same structures, came within 0.02 eV of 18 r²SCAN barriers of closed-shell defects in hosts with a gap, on average, and 0.11 at worst.", "migration_barrier_eV": {"r2SCAN": 0.9, "HSE06": 0.86}, "r2SCAN_barrier_is_for_travel": "in all three dimensions", "directions": {"about": "These are r²SCAN's as relaxed, and those by extent count from form A. Directions and planes are in the conventional cell, and stand for their equivalents, which together may span more dimensions than one path does. All but the lowest had a lighter search, and so are upper bounds.", "r2SCAN_barriers_by_extent_of_travel_eV": {"in all three dimensions": 0.91}}, "path": {"about": "Structures and energies here are r²SCAN's as relaxed, before the final single points, and energies count from form A. A letter stands for all of a form's copies by symmetry, and a hop may be taken either way. Up to five of the lowest forms are listed, with those on the path. Other atoms than those named may lie well off their sites.", "forms": {"A": {"r2SCAN_energy_eV": 0.0, "is": "Cl between the sites. Nearest to the guest are 4 Zn at 2.42 Å."}, "B": {"r2SCAN_energy_eV": 0.81, "is": "Cl between the sites, with a displaced Se atom 3.0 Å from it. Nearest to the guest are 2 Zn at 2.29 Å."}}, "hops": [{"hop": 1, "between": ["A", "A"], "largest_moves": "Cl by 4.0 Å", "r2SCAN_energies_along_it_eV": [0.0, 0.22, 0.43, 0.61, 0.86, 0.91, 0.82, 0.6, 0.42, 0.14, 0.0], "is_the_highest": true}], "a_sequence_of_hops_that_repeats": [1], "at_the_highest_saddle": "Nearest to the guest are 1 Zn at 2.18 Å."}, "r2SCAN_as_relaxed_by_sites_in_the_supercell_eV": {"64": 0.91, "128": 0.91, "64, for the larger cell's form and saddle": 0.91}, "structures": {"about": "The cells are the host's r²SCAN ones. The atoms are those within 4.5 Å of the guest, in Å from it, as r²SCAN relaxed them. The saddle needn't lie beside the lowest form.", "space_group": "F-43m (216)", "conventional_cell_ang": [[5.666, 0.0, 0.0], [0.0, 5.666, 0.0], [0.0, 0.0, 5.666]], "supercell_ang": [[0.0, 11.332, 11.332], [11.332, 0.0, 11.332], [11.332, 11.332, 0.0]], "lowest_form": ["Cl 0.00 0.00 0.00", "Zn -1.40 -1.39 1.39", "Zn -1.40 1.39 -1.40", "Zn 1.40 1.40 1.40", "Zn 1.40 -1.40 -1.40", "Se 0.00 0.01 3.04", "Se 0.00 -3.04 -0.01", "Se 3.05 0.00 0.00", "Se 0.00 3.05 0.00", "Se 0.00 0.00 -3.05", "Se -3.05 0.00 0.00"], "highest_saddle": ["Cl 0.00 0.00 0.00", "Zn 0.92 0.91 -1.76", "Zn -2.39 0.30 1.44", "Zn 0.31 -2.41 1.44", "Se -1.95 -1.96 0.80", "Se 2.18 2.16 -0.08", "Se -0.96 1.84 2.78", "Se 1.85 -0.97 2.78", "Zn 0.50 3.24 1.35", "Zn 3.25 0.48 1.35", "Se -0.94 1.92 -2.93", "Se 1.93 -0.95 -2.92", "Zn -2.50 -2.52 -1.42", "Se -3.75 1.80 0.00", "Se 1.82 -3.76 0.00", "Zn -2.35 3.24 -1.41", "Zn 0.44 0.43 4.21", "Zn 3.25 -2.37 -1.41"]}, "warnings_in_any_run_including_those_set_aside": {"cutoff_below_recommended": "The cutoff of 420 eV is below the recommended 500 eV.", "neb_end_point": "The last end point is at least 0.795 eV higher than another geometry on the same side of the energy maximum, so the barrier from this end point is underestimated.", "lost_moment": "An atom or the cell lost its initial magnetic moment."}, "run_times": ["a first look at one charge, with several r²SCAN relaxations side by side, in our DFT code (65 atoms): 1,210 s on 16 vCPUs (AMD EPYC).", "a stretch of the search, which is many r²SCAN relaxations and elastic bands, in our DFT code, 4 runs (65 to 129 atoms): 1,004 to 6,949 s each on 16 vCPUs (AMD EPYC).", "r²SCAN single point, in our DFT code, 2 runs (65 atoms): 69 to 75 s each on 16 vCPUs (AMD EPYC).", "r²SCAN single point, at the higher cutoff and on the finer mesh, in our DFT code, 2 runs (129 atoms): 205 to 255 s each on 16 vCPUs (AMD EPYC).", "relaxations in r²SCAN and then in HSE06, in our DFT code (65 atoms): 283 s on 16 vCPUs (AMD EPYC).", "elastic bands in r²SCAN and then in HSE06, with their ends' relaxations, in our DFT code (65 atoms): 1,458 s on 16 vCPUs (AMD EPYC).", "elastic bands in r²SCAN and then in HSE06, with their ends' relaxations, in our DFT code (65 atoms): 1,099 s on 32 vCPUs (AMD EPYC).", "HSE06 single point, in our DFT code (65 atoms): 311 s on 16 vCPUs (AMD EPYC).", "r²SCAN single points that test a closed shell against spin-polarised states, in our DFT code (129 atoms): 347 s on 16 vCPUs (AMD EPYC).", "r²SCAN and HSE06 single points that test a closed shell against spin-polarised states, in our DFT code, 2 runs (65 atoms): 941 to 1,008 s each on 16 vCPUs (AMD EPYC)."]}